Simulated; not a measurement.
{"formula": "FrK2At3", "space_group": "P-3m1", "property": "refractive index and optical absorption", "method": {"name": "r²SCAN+rVV10 by independent particles, moved to HSE06's gap, without excitons, local fields, phonons or spin–orbit coupling", "program": "dft", "known_error": "In our tests on 54 crystals with direct gaps over 1.2 eV, it missed the refractive index measured below the gap by 3% on average, while Abbe numbers were about a quarter too high, and absorption near the edge was often only half the measured."}, "notes": ["The onsets rest on HSE06's gap, which is too narrow in such halides, and leave out excitons, which lower a real edge and so take back part of that error. In our tests on five, that gap lay from 1.5 eV under the measured edge of absorption to 0.3 above it.", "The remaining notes are on the crystal's structure and ground state.", "Nearly all the compounds of At and Fr from which the hull is built are copies of like elements' compounds, so a missing competing phase is likelier than usual.", "Spin–orbit coupling, left out unless a result names it, is strong in At. In our r²SCAN tests it raised four astatides' formation energies by 0.2 eV per At atom, lowered KAtF₄'s by as much, and narrowed the astatides' gaps by up to 0.9 eV.", "The gap in r²SCAN+rVV10 is typically 20 to 30% too narrow, by our tests.", "With spin–orbit coupling a gap in r²SCAN+rVV10 is usually too narrow, so it needn't be nearer the real one than the gap without."], "caution": "Some of these results are doubtful; see the notes after them.", "structure": {"cell": {"a": 5.222, "c": 13.064}, "sites": [["Fr", "1a", 0, 0, 0], ["K", "2d", "1/3", "2/3", 0.3471], ["At", "1b", 0, 0, 0.5], ["At", "2d", "1/3", "2/3", 0.8051]], "relaxed_in": "r²SCAN+rVV10", "starting_structure": "a guess, made by putting other elements into another crystal's structure, with its cell estimated from like compounds, by learned potentials and a fit to DFT's volumes"}, "values": {"refractive_index_at_long_wavelengths": 1.82, "electronic_permittivity": 3.3, "refractive_index_at_589_nm": 1.87, "refractive_index_at_589_nm_by_polarisation": {"across c": 1.87, "along c": 1.88}, "birefringence_at_long_wavelengths": 0.011, "birefringence_at_589_nm": 0.014, "abbe_number": 20, "onset_of_direct_absorption_at_1_per_μm_eV": 3.81, "onset_above_band_gap_eV": 0.04, "onset_of_direct_absorption_at_10_per_μm_eV": 4.82, "direct_absorption_at_589_nm_per_μm": 0, "efficiency_of_an_ideal_solar_cell_0.5_μm_thick_by_direct_absorption_percent": 0.2}, "ground_state": {"method": "r²SCAN+rVV10", "program": "dft", "energy_above_hull_meV_per_atom": 26, "magnetic_order": "none"}, "notes_on_the_results": {"notes": ["Every transition is moved up by 0.42 eV, which makes the least direct gap 3.77 eV, as in HSE06. That is also its band gap.", "The transition across r²SCAN+rVV10's least direct gap, at Γ, is allowed: its Kane energy 2|p|²/m is 2.99 eV, as a mean over polarisations (0.00 across c and 9.0 along c). Another strong transition lies only 0.04 eV higher, and isn't counted.", "The polarisations' onsets lie close together: their spread, from where one reaches 1 per μm to where all do, is 0.04 eV.", "Up to 11 eV, the mean ε₂, smoothed by 0.1 eV, has peaks of 5.3 at 6.4 eV and 5.2 at 8.2 eV.", "Spin–orbit coupling, which is left out, narrows the least direct gap by 0.92 eV, and may move the onsets by as much. A solar cell's efficiency could be far from this one."]}, "run_times": {"this_property": ["HSE06 single point with band energies (6 atoms, 36 k-points, bands at 3 k-points): 14 s on 16 vCPUs (AMD EPYC).", "r²SCAN+rVV10 single point with independent-particle optics, 2 runs (6 atoms, 81 k-points): 48 s (1 k-point for the optics, 19 empty bands) and 8.1 min (51 empty bands, k·p interpolation between the k-points) on 4 vCPUs (Intel Xeon).", "Together these used 39 vCPU-minutes."]}}